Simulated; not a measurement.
{"formula": "Sr2Pt", "space_group": "C2/m", "property": "orbital make-up of the electronic states", "method": {"name": "r²SCAN+rVV10, with Löwdin's projections of the states", "program": "our DFT code", "known_error": "In our tests on 61 crystals, our DFT code and VASP agreed within 0.05 eV on a centre and 1 point on a share nine times in ten, but another choice of orbitals often changes a share by 10 to 60% of itself, and typically moves a centre by 0.1 eV, or by 0.3 for an early metal's d and 0.7 for a metal's p."}, "notes": ["Our DFT code projects the states on free atoms' orbitals, made orthogonal by Löwdin's method, and our own script averages over energy, so counts and shares are approximate.", "A shell's centre is the mean energy of the middle 80% of its filled states, over all its element's atoms, and its marks are the means around their 10% and 90% points. Its count includes its share of the bonds, so a formally empty shell has one too.", "Energies are from the Fermi level, and states are counted down to −12 eV. A shell may have gaps between its marks, so its centre is a mean and needn't be a level. Weight in a distant band can pull a mark far out, and the centre too.", "Densities of states are of both spins, and are converged to about 5%, except beside narrow peaks and in dips. Those at the Fermi level are averaged over about 0.1 eV, so beside a steep edge they take in its tail.", "The rest of the states lies in shells that aren't named, such as most elements' outer s, or in no orbital, as between the atoms. Most metals' empty p shells aren't projected on, so their neighbours' counts and shares take in part of that weight.", "The empty d shell of Sr is projected on for the shares, and not for the counts.", "The d shell of Sr is wide enough to take in part of the neighbours' states, so its weight at the Fermi level can be too high.", "These states are calculated without spin–orbit coupling, which would split Pt 5d."], "caution": "The crystal's structure or ground state is in some doubt; see the notes after the results.", "structure": {"cell": {"a": 14.14, "b": 4.138, "c": 9.198, "beta": 128.75}, "sites": [["Sr", "4i", 0.0727, 0, 0.3871], ["Sr", "4i", 0.3155, 0, 0.9108], ["Pt", "4i", 0.3889, 0, 0.3144]], "relaxed_in": "r²SCAN+rVV10", "starting_structure": "a calculated one from the Alexandria database"}, "values": {"filled_shells": {"Pt 5d": {"electrons_per_atom": 9.5, "centre_eV": -2.84, "lower_mark_eV": -3.5, "upper_mark_eV": -2.1}}, "states_at_the_fermi_level_per_eV_per_atom": 0.45, "mean_states_per_eV_per_atom_in_ranges_from_the_fermi_level": {"−1.5 to 0 eV": 0.4, "−0.3 to 0 eV": 0.48, "0 to 0.3 eV": 0.51, "0 to 1.5 eV": 0.85}, "shares_at_the_fermi_level_percent": {"Sr 4d": 62, "Pt 5d": 6, "the rest": 32}, "states_at_the_fermi_level_per_eV_per_atom_of_its_element": {"Sr 4d": 0.42, "Pt 5d": 0.086}}, "ground_state": {"method": "r²SCAN+rVV10", "program": "our DFT code", "energy_above_hull_meV_per_atom": 28, "magnetic_order": "none"}, "notes_on_the_results": {"notes": ["Within 1.5 eV of the Fermi level the density of states, per eV and atom and averaged over about 0.1 eV, is highest (1.17) at the upper end of that range. Within 1.5 eV of the Fermi level it is lowest (0.21) at −1.40 eV.", "The remaining notes are on the crystal's structure and ground state.", "Another structure of this formula, one from Alexandria in space group Fm-3m, lies 27 meV per atom below the crystal."]}, "run_times": {"this_property": ["Our DFT code, r²SCAN+rVV10 single point with density of states, 2 runs (6 atoms, 10×10×10 k-mesh, 17×17×17 k-mesh for the density of states): 97 s to 2.4 min each on 16 vCPUs (Intel Xeon).", "Of these, the runs added for the analysis of the shells (methods run: r²SCAN+rVV10) used 39 vCPU-minutes.", "Of these, the runs added for the analysis of the Fermi level (methods run: r²SCAN+rVV10) used 26 vCPU-minutes.", "A calculation may also rest on runs that weren't added for it."]}}